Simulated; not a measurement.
{"formula": "Ag2CuInSe4", "space_group": "I-42m", "property": "plasma frequency and Fermi velocity", "method": {"name": "r²SCAN", "program": "The DFT code and BoltzTraP2 26.3.1", "known_error": "In our tests on 28 metals, its plasma frequencies missed the measured ones by 13% in the median and were mostly too high, most of all in the magnets Fe and FeSn, at 1.7 and 2.6 times the measured."}, "notes": ["BoltzTraP2 interpolated the bands from 5019 irreducible k-points. The sums over the Fermi surface are at 300 K, without spin–orbit coupling. The plasma frequency is Drude's, unscreened. All electrons are taken to have one mean free path λ, which isn't calculated. Correlations that make electrons heavier are left out."], "structure": {"cell": {"a": 7.215, "c": 7.04}, "sites": [["Ag", "4d", 0, 0.5, 0.25], ["Cu", "2a", 0, 0, 0], ["In", "2b", 0, 0, 0.5], ["Se", "8i", 0.1761, 0.1761, 0.2287]], "relaxed_in": "r²SCAN", "starting_structure": "a calculated one from the Alexandria database"}, "values": {"plasma_frequency_eV": 2.19, "rms_fermi_velocity_1e5_m_per_s": 2.76, "resistivity_times_mean_free_path_1e-16_ohm_m2": 31.8, "lowest_plasma_frequency_eV": 0.8, "highest_plasma_frequency_eV": 2.63, "resistivity_times_mean_free_path_along_best_axis_1e-16_ohm_m2": 22.4, "resistivity_times_mean_free_path_along_worst_axis_1e-16_ohm_m2": 197}, "ground_state": {"method": "r²SCAN", "program": "dft", "energy_above_hull_meV_per_atom": 96, "magnetic_order": "none"}, "notes_on_the_results": {"notes": ["The plasma frequency is 2.63 eV in the ab plane and 0.80 along c, with a root mean square of 2.19. On their own k-mesh, these sums have 0.55 states per eV and atom at the Fermi level.", "The resistivity times λ is 22.4 × 10⁻¹⁶ Ω m² in the ab plane and 197 along c, with a harmonic mean of 31.8."]}, "run_times": {"this_property": ["r²SCAN single point with band energies, 2 runs (8 atoms, 256 k-points): 23 s (bands at 59 k-points) and 33 s (bands at 126 k-points) on 4 vCPUs (Intel Xeon).", "r²SCAN single point with band energies, 13 runs (8 atoms, 256 k-points): from 16 s (bands at 320 k-points) to 96 s (bands at 1,255 k-points) on 16 vCPUs, summing to 8.1 min.", "BoltzTraP2, band interpolation and Boltzmann transport, 5 runs (8 atoms, 3 bands): from 3 s (59 irreducible k-points) to 18 s (1,765 irreducible k-points) on 4 vCPUs (AMD EPYC), summing to 36 s.", "BoltzTraP2, band interpolation and Boltzmann transport (8 atoms, 3 bands, 5,019 irreducible k-points): 1.8 min on 32 vCPUs (Intel Xeon).", "Together these used 3.2 vCPU-hours."]}}